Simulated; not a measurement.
{"formula": "Cu3AgAl2", "space_group": "C2/c", "property": "orbital make-up of the electronic states", "method": {"name": "r²SCAN, with Löwdin's projections of the states", "program": "our DFT code", "known_error": "In our tests on 61 crystals, our DFT code and VASP agreed within 0.05 eV on a centre and 1 point on a share nine times in ten, but another choice of orbitals often changes a share by 10 to 60% of itself, and typically moves a centre by 0.1 eV, or by 0.3 for an early metal's d and 0.7 for a metal's p."}, "notes": ["Our DFT code projects the states on free atoms' orbitals, made orthogonal by Löwdin's method, and our own script averages over energy, so counts and shares are approximate.", "A shell's centre is the mean energy of the middle 80% of its filled states, over all its element's atoms, and its marks are the means around their 10% and 90% points. Its count includes its share of the bonds, so a formally empty shell has one too.", "Energies are from the Fermi level, and states are counted down to −12 eV, or −17 for Al 3p. A shell may have gaps between its marks, so its centre is a mean and needn't be a level. Weight in a distant band can pull a mark far out, and the centre too.", "Densities of states are of both spins, and are converged to about 5%, except beside narrow peaks and in dips. Those at the Fermi level are averaged over about 0.1 eV, so beside a steep edge they take in its tail.", "The rest of the states lies in shells that aren't named, such as most elements' outer s, or in no orbital, as between the atoms. Most metals' empty p shells aren't projected on, so their neighbours' counts and shares take in part of that weight."], "values": {"filled_shells": {"Cu 3d": {"electrons_per_atom": 9.7, "centre_eV": -3.53, "lower_mark_eV": -4.8, "upper_mark_eV": -2.5}, "Ag 4d": {"electrons_per_atom": 9.7, "centre_eV": -6.36, "lower_mark_eV": -7.3, "upper_mark_eV": -4.2}, "Al 3p": {"electrons_per_atom": 2.7, "centre_eV": -4.2, "lower_mark_eV": -8.0, "upper_mark_eV": -0.8}}, "states_at_the_fermi_level_per_eV_per_atom": 0.21, "mean_states_per_eV_per_atom_in_ranges_from_the_fermi_level": {"−1.5 to 0 eV": 0.29, "−0.3 to 0 eV": 0.21, "0 to 0.3 eV": 0.21, "0 to 1.5 eV": 0.25}, "shares_at_the_fermi_level_percent": {"Al 3p": 49, "Cu 3d": 14, "Ag 4d": 4, "the rest": 34}, "states_at_the_fermi_level_per_eV_per_atom_of_its_element": {"Cu 3d": 0.056, "Ag 4d": 0.044, "Al 3p": 0.3}}, "structure": {"cell": {"a": 5.244, "b": 7.718, "c": 8.328, "beta": 107.48}, "sites": [["Cu", "4e", 0, 0.1237, 0.25], ["Cu", "8f", 0.1597, 0.1245, 0.5684], ["Ag", "4e", 0, 0.6258, 0.25], ["Al", "8f", 0.173, 0.3748, 0.0978]], "relaxed_in": "r²SCAN", "starting_structure": "a calculated one from the Alexandria database"}, "ground_state": {"method": "r²SCAN", "program": "our DFT code", "energy_above_hull_meV_per_atom": 90, "magnetic_order": "none"}, "notes_on_the_results": {"notes": ["Within 1.5 eV of the Fermi level the density of states, per eV and atom and averaged over about 0.1 eV, is highest (0.35) at the lower end of that range. Within 1.5 eV of the Fermi level it is lowest (0.19) at +0.05 eV.", "The remaining notes are on the crystal's structure and ground state.", "The crystal's structure is within 0.1 Å of space group Fddd."]}, "run_times": {"this_property": ["Our DFT code, r²SCAN single point with density of states (12 atoms, 405 k-points, 2,304-point k-mesh for the density of states): 81 s on 16 vCPUs (Intel Xeon)."]}}